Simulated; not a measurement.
{"material": "NbB₂ on Si(110)", "family": "metallic compounds on silicon and germanium", "design": {"semiconductor": "Si", "face": "(110)", "contact": "NbB2"}, "name": "NbB₂ on Si(110)", "semiconductor": "Si", "semiconductor_face": "(110)", "contact": "NbB2", "contact_structure": "AlB₂ type", "contact_space_group": "P6/mmm", "spin": "none, so any magnetic order is left out", "terminating_element": null, "segregated_element": null, "method": "Periodic cells of alternating semiconductor and contact, each with two interfaces and its own orientation of the contact, which takes the strain. The learned potential PET-MAD chose each cell's endings and arrangement. Our DFT code then relaxed all but the semiconductor's middle in r²SCAN (PAW, 480 eV). A barrier joins r²SCAN's Fermi level to the bulk's HSE06 band edges through the electrostatic potential in that middle, with spin–orbit coupling in the valence edge. It and the interface energy are means of the cell's two interfaces. The interface energy is against the bulk semiconductor and the strained contact, whose strain energy is the learned potential's, at the chemical potentials given, which are in the middle of any range that is left free, and against the pure element for any added atoms. That with no reservoir has each cell at the potentials that favour it least, of those that the two crystals allow. A relaxation has settled once its forces are under 0.12 eV/Å and the next step promises under 0.03 eV, or once they are under 0.35 eV/Å and two steps have gained under 0.03 eV.", "check_against_measurements": {"summary": "This method failed its comparison with measurements on such contacts. Against published barriers of 12 compound contacts on Si and Ge, half of them sputtered nitrides and most with one reading, it was 0.30 eV off (root mean square). The difference between two contacts was 0.36 eV off, which is worse than the 0.26 eV of predicting none, and had the right sign in only 7 of 18 pairs that differ by 0.2 eV or more. Three of the nitrides, including the worst miss, had an amorphous layer at the interface, which the calculation lacks, but it fails without them too. SiGe and interface energies are unchecked. So these values are this method's, and aren't known to be a real contact's.", "properties": {}}, "notes": ["every interface is clean and at 0 K; the search lets the outer 3 to 4 Å of each crystal mix, which for a reactive metal can take up most or all of the contact, as that may be only 11 Å thick", "the search is short and can miss the lowest arrangement, and the barriers have no image lowering or band bending", "the k-mesh is shifted to leave out the zone's centre, so states at a band's very edge aren't sampled; a negative barrier means that the Fermi level lies in the band, and its size is rough", "VASP supplied the band edges' small steps from the k-mesh to the true extrema, and the spin–orbit shift"], "electron_barrier_eV": 0.49, "hole_barrier_eV": 0.62, "hse06_band_gap_eV": 1.12, "interface_energy_J_per_m2": 1.07, "interface_energy_with_no_reservoir_J_per_m2": 2.04, "values_are": "means over the cells", "cells_without_a_result": 0, "barrier_standard_error_eV": 0.1, "barrier_standard_error_is": "from the 0.14 eV by which such a contact's cells usually scatter", "chemical_potentials_against_the_elements_eV": {"Si": 0.0, "Nb": -1.13, "B": -0.57}, "cells": [{"contact_face": "(0001)", "contact_strains_percent": [1.2, -0.8], "area_angstrom2": 83.7, "formula": "B80Nb50Si104", "electron_barrier_eV": 0.43, "hole_barrier_eV": 0.69, "interface_energy_J_per_m2": 0.96, "k_mesh": [6, 2, 1], "largest_force_eV_per_angstrom": 0.084, "relaxation_settled": true, "thickest_mixed_layer_angstrom": 0.0, "contact_atoms": 130, "contact_atoms_over_3.6_angstrom_from_the_semiconductors": 103, "structure_from_the_learned_potential": {"lattice_angstrom": [[0.0, 5.44, 0.0], [-15.386, 0.0, 0.0], [2.763, -0.032, 40.679]], "species": ["B", "B", "B", "B", "B", "B", "B", "B", "B", "B", "B", "B", "B", "B", "B", "B", "B", "B", "B", "B", "Nb", "Nb", "Nb", "Nb", "Nb", "Nb", "Nb", "Nb", "Nb", "Nb", "Si", "Si", "Si", "Si", "Si", "Si", "Si", "Si", "Si", "Si", "Si", "Si", "Si", "Si", "Si", "Si", "Si", "Si", "Si", "Si", "Si", "Si", "Si", "Si", "Si", "Si", "Si", "Si", "Si", "Si", "Si", "Si", "Si", "Si", "Si", "Si", "Si", "Si", "Si", "Si", "Si", "Si", "Si", "Si", "Si", "Si", "Si", "Si", "Si", "Si", "Si", "Si", "Si", "Si", "Si", "Si", "Si", "Si", "Si", "Si", "Si", "Si", "Si", "Si", "Si", "Si", "Si", "Si", "Si", "Si", "Si", "Si", "Si", "Si", "Si", "Si", "Si", "Si", "Si", "Si", "Si", "Si", "Si", "Si", "Si", "Si", "Si", "Si", "Si", "Si", "Si", "Si", "Si", "Si", "Si", "Si", "Si", "Si", "Si", "Si", "Si", "Si", "Si", "Si", "Nb", "Nb", "Nb", "Nb", "Nb", "Nb", "Nb", "Nb", "Nb", "Nb", "B", "B", "B", "B", "B", "B", "B", "B", "B", "B", "B", "B", "B", "B", "B", "B", "B", "B", "B", "B", "Nb", "Nb", "Nb", "Nb", "Nb", "Nb", "Nb", "Nb", "Nb", "Nb", "B", "B", "B", "B", "B", "B", "B", "B", "B", "B", "B", "B", "B", "B", "B", "B", "B", "B", "B", "B", "Nb", "Nb", "Nb", "Nb", "Nb", "Nb", "Nb", "Nb", "Nb", "Nb", "B", "B", "B", "B", "B", "B", "B", "B", "B", "B", "B", "B", "B", "B", "B", "B", "B", "B", "B", "B", "Nb", "Nb", "Nb", "Nb", "Nb", "Nb", "Nb", "Nb", "Nb", "Nb"], "cartesian_positions_angstrom": [[-12.136, 4.33, -15.33], [-2.898, 2.476, -15.323], [-2.898, 4.314, -15.323], [-12.141, 2.496, -15.325], [-9.047, 2.459, -15.324], [-10.594, 1.573, -15.325], [-10.59, 5.216, -15.325], [-4.445, 5.197, -15.31], [-1.352, 1.593, -15.312], [-1.358, 5.228, -15.313], [-15.196, 4.323, -15.311], [-4.439, 1.562, -15.309], [-5.987, 2.466, -15.303], [-9.044, 4.293, -15.313], [-13.668, 5.237, -15.298], [-13.674, 1.607, -15.291], [-7.517, 1.552, -15.287], [-15.199, 2.506, -15.286], [-5.985, 4.283, -15.277], [-7.512, 5.183, -15.279], [-10.595, 3.392, -13.858], [-4.42, 3.367, -13.808], [-1.368, 3.423, -13.81], [-2.895, 0.674, -13.764], [-12.125, 0.701, -13.757], [-9.069, 0.654, -13.744], [-13.627, 3.451, -13.725], [-7.553, 3.334, -13.707], [-15.222, 0.672, -13.696], [-5.953, 0.676, -13.69], [-11.47, 4.466, -11.785], [-9.569, 2.437, -11.776], [-4.568, 4.844, -11.734], [-1.208, 1.958, -11.732], [-14.027, 1.96, -11.679], [-15.304, 4.114, -11.684], [-5.845, 2.682, -11.677], [-7.143, 4.827, -11.663], [-9.615, 1.432, -9.648], [-11.509, 5.415, -9.644], [-3.917, 0.138, -9.616], [-1.846, 1.221, -9.615], [-13.504, 1.193, -9.553], [-15.374, 5.203, -9.553], [-7.642, 0.182, -9.545], [-5.769, 1.601, -9.547], [-1.936, 2.674, -7.733], [-3.826, 4.127, -7.734], [-13.445, 2.652, -7.698], [-7.698, 4.161, -7.693], [-11.538, 4.057, -7.716], [-9.6, 2.76, -7.705], [-5.77, 2.849, -7.622], [-15.378, 3.955, -7.627], [-13.45, 1.33, -5.759], [-9.621, 1.379, -5.783], [-5.762, 1.379, -5.774], [-1.926, 1.355, -5.776], [-11.53, -0.016, -5.783], [-7.699, 0.036, -5.754], [-3.838, 0.005, -5.776], [-0.002, -0.018, -5.776], [-11.539, 4.08, -3.846], [-7.693, 4.08, -3.846], [-3.846, 4.08, -3.846], [0.0, 4.08, -3.846], [-9.616, 2.72, -3.846], [-5.77, 2.72, -3.846], [-1.923, 2.72, -3.846], [-13.462, 2.72, -3.846], [-9.616, 1.36, -1.923], [-5.77, 1.36, -1.923], [-1.923, 1.36, -1.923], [-13.462, 1.36, -1.923], [-7.693, 0.0, -1.923], [-3.846, 0.0, -1.923], [0.0, 0.0, -1.923], [-11.539, 0.0, -1.923], [-7.693, 4.08, 0.0], [-3.846, 4.08, 0.0], [0.0, 4.08, 0.0], [-11.539, 4.08, 0.0], [-5.77, 2.72, 0.0], [-1.923, 2.72, 0.0], [-13.462, 2.72, 0.0], [-9.616, 2.72, 0.0], [-5.77, 1.36, 1.923], [-1.923, 1.36, 1.923], [-13.462, 1.36, 1.923], [-9.616, 1.36, 1.923], [-3.846, 0.0, 1.923], [0.0, 0.0, 1.923], [-11.539, 0.0, 1.923], [-7.693, 0.0, 1.923], [-3.846, 4.08, 3.846], [0.0, 4.08, 3.846], [-11.539, 4.08, 3.846], [-7.693, 4.08, 3.846], [-1.923, 2.72, 3.846], [-13.462, 2.72, 3.846], [-9.616, 2.72, 3.846], [-5.77, 2.72, 3.846], [-1.936, 1.33, 5.762], [-13.458, 1.349, 5.774], [-9.623, 1.376, 5.772], [-5.763, 1.376, 5.782], [0.0, -0.021, 5.778], [-11.547, 0.001, 5.776], [-7.687, 0.036, 5.751], [-3.855, -0.017, 5.783], [-15.391, 3.944, 7.623], [-9.614, 2.837, 7.623], [-5.786, 2.76, 7.699], [-3.848, 4.057, 7.716], [-7.686, 4.155, 7.684], [-1.942, 2.647, 7.704], [-11.556, 4.113, 7.729], [-13.45, 2.662, 7.733], [-7.736, 0.17, 9.538], [-9.616, 1.576, 9.543], [-15.396, 5.178, 9.555], [-1.877, 1.176, 9.554], [-13.535, 1.194, 9.606], [-11.465, 0.109, 9.619], [-3.887, 5.424, 9.639], [-5.777, 1.444, 9.647], [-8.201, 4.796, 11.657], [-9.525, 2.657, 11.671], [-0.06, 4.073, 11.684], [-1.336, 1.912, 11.689], [-14.153, 1.919, 11.731], [-10.796, 4.822, 11.734], [-5.865, 2.479, 11.766], [-3.959, 4.499, 11.785], [-9.396, 0.642, 13.683], [-7.798, 3.301, 13.696], [-0.122, 0.637, 13.7], [-6.268, 0.627, 13.733], [-1.712, 3.416, 13.734], [-3.204, 0.67, 13.76], [-12.45, 0.644, 13.764], [-13.979, 3.391, 13.809], [-10.928, 3.336, 13.808], [-4.743, 3.355, 13.851], [-7.833, 5.15, 15.272], [-9.362, 4.252, 15.277], [-7.829, 1.52, 15.281], [-0.144, 2.473, 15.294], [-6.3, 4.258, 15.303], [-1.668, 1.575, 15.302], [-1.677, 5.202, 15.306], [-9.36, 2.432, 15.302], [-10.908, 1.53, 15.311], [-13.986, 5.196, 15.317], [-4.754, 5.181, 15.321], [-10.901, 5.166, 15.312], [-13.993, 1.561, 15.318], [-4.748, 1.538, 15.322], [-0.147, 4.29, 15.318], [-6.298, 2.426, 15.319], [-12.449, 4.282, 15.326], [-12.449, 2.445, 15.326], [-3.204, 2.461, 15.329], [-3.21, 4.296, 15.332], [-3.209, 0.652, 16.968], [-1.674, 3.377, 16.977], [-6.297, 0.63, 16.96], [-4.754, 3.36, 16.986], [-9.363, 0.629, 16.955], [-7.829, 3.347, 16.962], [-12.444, 0.644, 16.965], [-10.902, 3.356, 16.968], [-0.138, 0.657, 16.967], [-13.986, 3.371, 16.974], [-1.675, 5.18, 18.661], [-0.137, 2.46, 18.661], [-4.754, 5.173, 18.657], [-3.213, 2.456, 18.662], [-7.83, 5.167, 18.652], [-6.293, 2.448, 18.656], [-10.904, 5.172, 18.653], [-9.367, 2.448, 18.653], [-13.984, 5.18, 18.658], [-12.444, 2.456, 18.657], [-1.674, 1.557, 18.66], [-0.137, 4.278, 18.661], [-4.754, 1.547, 18.657], [-3.214, 4.273, 18.662], [-7.83, 1.543, 18.653], [-6.293, 4.265, 18.658], [-10.904, 1.548, 18.654], [-9.367, 4.265, 18.654], [-13.984, 1.556, 18.658], [-12.444, 4.272, 18.657], [-3.213, 0.642, 20.344], [-1.674, 3.365, 20.34], [-6.29, 0.639, 20.338], [-4.752, 3.36, 20.34], [-9.367, 0.643, 20.334], [-7.829, 3.36, 20.334], [-12.444, 0.648, 20.342], [-10.905, 3.365, 20.338], [-0.136, 0.648, 20.338], [-13.982, 3.368, 20.339], [-1.676, 5.172, 22.028], [-0.136, 2.456, 22.026], [-4.751, 5.167, 22.026], [-3.214, 2.448, 22.026], [-7.828, 5.174, 22.022], [-6.289, 2.448, 22.022], [-10.906, 5.18, 22.021], [-9.368, 2.457, 22.018], [-13.983, 5.18, 22.025], [-12.444, 2.461, 22.021], [-1.676, 1.548, 22.028], [-0.136, 4.272, 22.026], [-4.752, 1.544, 22.025], [-3.214, 4.265, 22.025], [-7.828, 1.548, 22.022], [-6.289, 4.265, 22.021], [-10.907, 1.557, 22.022], [-9.368, 4.273, 22.019], [-13.983, 1.556, 22.026], [-12.445, 4.278, 22.022], [-3.216, 0.63, 23.721], [-1.678, 3.357, 23.712], [-6.283, 0.632, 23.715], [-4.75, 3.348, 23.713], [-9.372, 0.654, 23.711], [-7.827, 3.363, 23.693], [-12.441, 0.658, 23.715], [-10.906, 3.379, 23.706], [-0.136, 0.645, 23.72], [-13.978, 3.372, 23.709]]}, "structure_relaxed_in_r2scan": {"lattice_angstrom": [[0.0, 5.44, 0.0], [-15.386, 0.0, 0.0], [2.763, -0.029, 40.612]], "species": ["B", "B", "B", "B", "B", "B", "B", "B", "B", "B", "B", "B", "B", "B", "B", "B", "B", "B", "B", "B", "Nb", "Nb", "Nb", "Nb", "Nb", "Nb", "Nb", "Nb", "Nb", "Nb", "Si", "Si", "Si", "Si", "Si", "Si", "Si", "Si", "Si", "Si", "Si", "Si", "Si", "Si", "Si", "Si", "Si", "Si", "Si", "Si", "Si", "Si", "Si", "Si", "Si", "Si", "Si", "Si", "Si", "Si", "Si", "Si", "Si", "Si", "Si", "Si", "Si", "Si", "Si", "Si", "Si", "Si", "Si", "Si", "Si", "Si", "Si", "Si", "Si", "Si", "Si", "Si", "Si", "Si", "Si", "Si", "Si", "Si", "Si", "Si", "Si", "Si", "Si", "Si", "Si", "Si", "Si", "Si", "Si", "Si", "Si", "Si", "Si", "Si", "Si", "Si", "Si", "Si", "Si", "Si", "Si", "Si", "Si", "Si", "Si", "Si", "Si", "Si", "Si", "Si", "Si", "Si", "Si", "Si", "Si", "Si", "Si", "Si", "Si", "Si", "Si", "Si", "Si", "Si", "Nb", "Nb", "Nb", "Nb", "Nb", "Nb", "Nb", "Nb", "Nb", "Nb", "B", "B", "B", "B", "B", "B", "B", "B", "B", "B", "B", "B", "B", "B", "B", "B", "B", "B", "B", "B", "Nb", "Nb", "Nb", "Nb", "Nb", "Nb", "Nb", "Nb", "Nb", "Nb", "B", "B", "B", "B", "B", "B", "B", "B", "B", "B", "B", "B", "B", "B", "B", "B", "B", "B", "B", "B", "Nb", "Nb", "Nb", "Nb", "Nb", "Nb", "Nb", "Nb", "Nb", "Nb", "B", "B", "B", "B", "B", "B", "B", "B", "B", "B", "B", "B", "B", "B", "B", "B", "B", "B", "B", "B", "Nb", "Nb", "Nb", "Nb", "Nb", "Nb", "Nb", "Nb", "Nb", "Nb"], "cartesian_positions_angstrom": [[-12.136, 4.332, -15.324], [-2.901, 2.476, -15.321], [-2.898, 4.314, -15.32], [-12.134, 2.501, -15.317], [-9.048, 2.452, -15.322], [-10.592, 1.568, -15.318], [-10.591, 5.214, -15.321], [-4.446, 5.197, -15.32], [-1.353, 1.594, -15.324], [-1.361, 5.232, -15.314], [-15.201, 4.333, -15.327], [-4.438, 1.557, -15.313], [-5.984, 2.456, -15.322], [-9.049, 4.285, -15.312], [-13.668, 5.243, -15.302], [-13.678, 1.614, -15.311], [-7.519, 1.543, -15.295], [-15.203, 2.508, -15.314], [-5.981, 4.281, -15.309], [-7.507, 5.174, -15.305], [-10.594, 3.393, -13.826], [-4.439, 3.374, -13.825], [-1.355, 3.415, -13.824], [-2.896, 0.676, -13.742], [-12.144, 0.699, -13.73], [-9.046, 0.652, -13.72], [-13.66, 3.441, -13.745], [-7.526, 3.342, -13.729], [-15.221, 0.692, -13.7], [-5.96, 0.656, -13.694], [-11.506, 4.548, -11.805], [-9.583, 2.297, -11.806], [-4.516, 4.859, -11.754], [-1.25, 1.931, -11.754], [-13.996, 1.942, -11.698], [-15.328, 4.117, -11.707], [-5.827, 2.67, -11.702], [-7.16, 4.839, -11.686], [-9.622, 1.425, -9.624], [-11.507, 5.402, -9.621], [-3.917, 0.121, -9.61], [-1.845, 1.23, -9.609], [-13.497, 1.205, -9.552], [-15.369, 5.21, -9.57], [-7.652, 0.154, -9.545], [-5.778, 1.582, -9.566], [-1.933, 2.676, -7.729], [-3.83, 4.119, -7.728], [-13.448, 2.654, -7.691], [-7.698, 4.149, -7.682], [-11.541, 4.054, -7.695], [-9.603, 2.754, -7.688], [-5.77, 2.834, -7.629], [-15.379, 3.964, -7.631], [-13.452, 1.331, -5.756], [-9.62, 1.374, -5.774], [-5.762, 1.375, -5.774], [-1.93, 1.356, -5.774], [-11.533, -0.013, -5.775], [-7.698, 0.033, -5.751], [-3.836, 0.003, -5.775], [-0.003, -0.014, -5.776], [-11.539, 4.08, -3.846], [-7.693, 4.08, -3.846], [-3.846, 4.08, -3.846], [0.0, 4.08, -3.846], [-9.616, 2.72, -3.846], [-5.77, 2.72, -3.846], [-1.923, 2.72, -3.846], [-13.462, 2.72, -3.846], [-9.616, 1.36, -1.923], [-5.77, 1.36, -1.923], [-1.923, 1.36, -1.923], [-13.462, 1.36, -1.923], [-7.693, 0.0, -1.923], [-3.846, 0.0, -1.923], [0.0, 0.0, -1.923], [-11.539, 0.0, -1.923], [-7.693, 4.08, 0.0], [-3.846, 4.08, 0.0], [0.0, 4.08, 0.0], [-11.539, 4.08, 0.0], [-5.77, 2.72, 0.0], [-1.923, 2.72, 0.0], [-13.462, 2.72, 0.0], [-9.616, 2.72, 0.0], [-5.77, 1.36, 1.923], [-1.923, 1.36, 1.923], [-13.462, 1.36, 1.923], [-9.616, 1.36, 1.923], [-3.846, 0.0, 1.923], [0.0, 0.0, 1.923], [-11.539, 0.0, 1.923], [-7.693, 0.0, 1.923], [-3.846, 4.08, 3.846], [0.0, 4.08, 3.846], [-11.539, 4.08, 3.846], [-7.693, 4.08, 3.846], [-1.923, 2.72, 3.846], [-13.462, 2.72, 3.846], [-9.616, 2.72, 3.846], [-5.77, 2.72, 3.846], [-1.931, 1.331, 5.761], [-13.456, 1.353, 5.777], [-9.624, 1.374, 5.776], [-5.765, 1.372, 5.774], [0.004, -0.02, 5.782], [-11.549, -0.002, 5.78], [-7.689, 0.032, 5.752], [-3.85, -0.015, 5.777], [-15.388, 3.956, 7.639], [-9.612, 2.826, 7.637], [-5.783, 2.759, 7.685], [-3.842, 4.052, 7.7], [-7.687, 4.148, 7.683], [-1.934, 2.647, 7.705], [-11.552, 4.112, 7.736], [-13.448, 2.666, 7.738], [-7.724, 0.145, 9.551], [-9.6, 1.569, 9.574], [-15.398, 5.193, 9.585], [-1.884, 1.193, 9.568], [-13.533, 1.213, 9.619], [-11.459, 0.106, 9.625], [-3.89, 5.413, 9.618], [-5.767, 1.438, 9.62], [-8.198, 4.812, 11.69], [-9.535, 2.647, 11.712], [-0.045, 4.089, 11.723], [-1.383, 1.91, 11.724], [-14.123, 1.91, 11.766], [-10.842, 4.834, 11.767], [-5.795, 2.287, 11.813], [-3.964, 4.608, 11.815], [-9.386, 0.629, 13.706], [-7.823, 3.313, 13.738], [-0.129, 0.662, 13.718], [-6.293, 0.626, 13.724], [-1.681, 3.411, 13.776], [-3.195, 0.676, 13.749], [-12.451, 0.65, 13.758], [-13.994, 3.388, 13.839], [-10.909, 3.349, 13.841], [-4.748, 3.365, 13.836], [-7.837, 5.148, 15.315], [-9.364, 4.254, 15.321], [-7.826, 1.515, 15.306], [-0.142, 2.481, 15.335], [-6.296, 4.256, 15.321], [-1.666, 1.586, 15.333], [-1.677, 5.215, 15.324], [-9.361, 2.429, 15.335], [-10.907, 1.53, 15.327], [-13.984, 5.205, 15.331], [-4.754, 5.185, 15.337], [-10.9, 5.171, 15.334], [-13.993, 1.568, 15.341], [-4.754, 1.539, 15.331], [-0.143, 4.305, 15.348], [-6.297, 2.424, 15.333], [-12.448, 4.288, 15.336], [-12.445, 2.45, 15.336], [-3.211, 2.473, 15.338], [-3.21, 4.304, 15.341], [-3.212, 0.655, 17.017], [-1.678, 3.387, 17.017], [-6.295, 0.631, 17.013], [-4.752, 3.365, 17.018], [-9.367, 0.632, 17.011], [-7.829, 3.345, 17.007], [-12.444, 0.65, 16.999], [-10.908, 3.358, 17.016], [-0.138, 0.661, 17.02], [-13.982, 3.375, 17.02], [-1.676, 5.183, 18.655], [-0.136, 2.465, 18.655], [-4.754, 5.176, 18.655], [-3.216, 2.456, 18.656], [-7.831, 5.168, 18.648], [-6.292, 2.449, 18.65], [-10.907, 5.176, 18.653], [-9.367, 2.452, 18.654], [-13.982, 5.184, 18.654], [-12.443, 2.459, 18.654], [-1.676, 1.56, 18.654], [-0.136, 4.283, 18.659], [-4.754, 1.55, 18.653], [-3.216, 4.277, 18.654], [-7.83, 1.547, 18.651], [-6.293, 4.268, 18.653], [-10.907, 1.553, 18.653], [-9.369, 4.268, 18.65], [-13.982, 1.561, 18.656], [-12.444, 4.281, 18.654], [-3.215, 0.646, 20.317], [-1.675, 3.368, 20.307], [-6.292, 0.635, 20.311], [-4.754, 3.362, 20.318], [-9.367, 0.647, 20.306], [-7.83, 3.362, 20.305], [-12.445, 0.651, 20.317], [-10.908, 3.368, 20.318], [-0.137, 0.651, 20.308], [-13.984, 3.368, 20.313], [-1.676, 5.175, 21.973], [-0.138, 2.458, 21.973], [-4.752, 5.168, 21.976], [-3.215, 2.451, 21.971], [-7.83, 5.176, 21.97], [-6.292, 2.449, 21.974], [-10.906, 5.182, 21.972], [-9.367, 2.455, 21.971], [-13.986, 5.184, 21.973], [-12.445, 2.465, 21.973], [-1.674, 1.552, 21.973], [-0.138, 4.28, 21.972], [-4.753, 1.546, 21.974], [-3.214, 4.267, 21.974], [-7.829, 1.55, 21.972], [-6.29, 4.268, 21.972], [-10.906, 1.56, 21.974], [-9.367, 4.277, 21.972], [-13.985, 1.561, 21.971], [-12.446, 4.282, 21.969], [-3.216, 0.63, 23.615], [-1.674, 3.357, 23.611], [-6.288, 0.63, 23.613], [-4.754, 3.344, 23.618], [-9.371, 0.655, 23.613], [-7.831, 3.365, 23.609], [-12.445, 0.66, 23.61], [-10.904, 3.386, 23.614], [-0.138, 0.648, 23.628], [-13.986, 3.374, 23.61]]}}, {"contact_face": "(10-10)", "contact_strains_percent": [1.2, 0.2], "area_angstrom2": 62.8, "formula": "B60Nb36Si86", "electron_barrier_eV": 0.56, "hole_barrier_eV": 0.56, "interface_energy_J_per_m2": 1.17, "k_mesh": [4, 4, 1], "largest_force_eV_per_angstrom": 0.036, "relaxation_settled": true, "thickest_mixed_layer_angstrom": 0.0, "contact_atoms": 96, "contact_atoms_over_3.6_angstrom_from_the_semiconductors": 60, "structure_from_the_learned_potential": {"lattice_angstrom": [[3.846, 5.44, 0.0], [-7.693, 5.44, 0.0], [2.544, -4.549, 42.22]], "species": ["Nb", "Nb", "Nb", "Nb", "Nb", "Nb", "B", "B", "B", "B", "B", "B", "B", "B", "B", "B", "B", "B", "Nb", "Nb", "Nb", "Nb", "Nb", "Nb", "Si", "Si", "Si", "Si", "Si", "Si", "Si", "Si", "Si", "Si", "Si", "Si", "Si", "Si", "Si", "Si", "Si", "Si", "Si", "Si", "Si", "Si", "Si", "Si", "Si", "Si", "Si", "Si", "Si", "Si", "Si", "Si", "Si", "Si", "Si", "Si", "Si", "Si", "Si", "Si", "Si", "Si", "Si", "Si", "Si", "Si", "Si", "Si", "Si", "Si", "Si", "Si", "Si", "Si", "Si", "Si", "Si", "Si", "Si", "Si", "Si", "Si", "Si", "Si", "Si", "Si", "Si", "Si", "Si", "Si", "Si", "Si", "Si", "Si", "Si", "Si", "Si", "Si", "Si", "Si", "Si", "Si", "Si", "Si", "Si", "Si", "Nb", "Nb", "Nb", "Nb", "Nb", "Nb", "B", "B", "B", "B", "B", "B", "B", "B", "B", "B", "B", "B", "Nb", "Nb", "Nb", "Nb", "Nb", "Nb", "B", "B", "B", "B", "B", "B", "B", "B", "B", "B", "B", "B", "Nb", "Nb", "Nb", "Nb", "Nb", "Nb", "B", "B", "B", "B", "B", "B", "B", "B", "B", "B", "B", "B", "Nb", "Nb", "Nb", "Nb", "Nb", "Nb", "B", "B", "B", "B", "B", "B", "B", "B", "B", "B", "B", "B"], "cartesian_positions_angstrom": [[-0.635, 3.865, -16.132], [-1.267, 8.39, -16.132], [1.285, 6.58, -16.131], [-3.188, 5.674, -16.131], [-5.762, 7.486, -16.118], [-3.833, 10.208, -16.118], [-0.953, 6.125, -15.217], [-5.428, 5.221, -15.215], [-0.326, 1.589, -15.215], [-3.516, 7.943, -15.209], [1.61, 4.306, -15.208], [-2.876, 3.405, -15.207], [-6.722, 6.124, -14.334], [-4.798, 8.844, -14.318], [-2.23, 7.03, -14.317], [0.328, 5.221, -14.316], [-4.148, 4.316, -14.316], [-1.6, 2.494, -14.317], [-1.904, 4.77, -13.498], [0.004, 7.48, -13.498], [-4.453, 6.581, -13.494], [2.552, 5.668, -13.492], [-2.519, 9.293, -13.484], [0.617, 2.957, -13.482], [-6.72, 6.125, -12.22], [-2.238, 7.1, -12.053], [0.343, 5.15, -12.049], [-1.695, 2.491, -11.956], [-4.044, 4.315, -11.955], [-5.552, 7.96, -11.384], [-4.045, 9.736, -11.379], [-2.002, 6.676, -9.706], [0.096, 5.577, -9.704], [-3.884, 5.237, -9.675], [-1.869, 1.579, -9.672], [-5.713, 6.716, -9.439], [-0.041, 0.099, -9.435], [-1.966, 8.098, -7.769], [0.058, 4.154, -7.77], [-1.877, 2.808, -7.697], [-3.88, 4.006, -7.7], [1.935, 2.737, -7.618], [-3.844, 9.513, -7.618], [-1.936, 6.783, -5.797], [-5.766, 6.792, -5.734], [-1.901, 1.392, -5.791], [-3.861, 5.414, -5.789], [0.003, 0.012, -5.732], [0.022, 5.461, -5.794], [-3.846, 4.08, -3.846], [-3.846, 9.519, -3.846], [0.0, 4.08, -3.846], [-1.923, 8.159, -3.846], [1.923, 2.72, -3.846], [-1.923, 2.72, -3.846], [-1.923, 6.8, -1.923], [-5.77, 6.8, -1.923], [-1.923, 1.36, -1.923], [-3.846, 5.44, -1.923], [0.0, 0.0, -1.923], [0.0, 5.44, -1.923], [-3.846, 4.08, 0.0], [-3.846, 9.519, 0.0], [0.0, 4.08, 0.0], [-1.923, 8.159, 0.0], [1.923, 2.72, 0.0], [-1.923, 2.72, 0.0], [-1.923, 6.8, 1.923], [-5.77, 6.8, 1.923], [-1.923, 1.36, 1.923], [-3.846, 5.44, 1.923], [0.0, 0.0, 1.923], [0.0, 5.44, 1.923], [-3.846, 4.08, 3.846], [-3.846, 9.519, 3.846], [0.0, 4.08, 3.846], [-1.923, 8.159, 3.846], [1.923, 2.72, 3.846], [-1.923, 2.72, 3.846], [-1.923, 6.819, 5.794], [-5.782, 6.785, 5.774], [-1.922, 1.344, 5.742], [-3.843, 5.447, 5.777], [-0.008, -0.028, 5.798], [-0.008, 5.449, 5.746], [-0.011, 4.071, 7.638], [-1.926, 2.715, 7.638], [-3.876, 9.482, 7.743], [-1.907, 8.182, 7.741], [-3.826, 4.104, 7.714], [-5.805, 8.121, 7.715], [-0.004, 5.439, 9.536], [1.907, 6.782, 9.534], [-3.815, 5.515, 9.621], [-5.821, 6.711, 9.625], [-3.908, 10.807, 9.703], [-1.879, 6.857, 9.702], [-1.988, 2.802, 11.356], [0.036, 3.977, 11.359], [-3.812, 4.283, 11.595], [-5.828, 7.94, 11.602], [-3.946, 9.379, 11.633], [-1.846, 8.283, 11.633], [-2.142, 1.56, 13.303], [0.193, 5.22, 13.304], [-5.983, 7.007, 13.88], [-3.653, 5.204, 13.882], [-1.602, 7.85, 13.977], [-4.189, 9.806, 13.982], [-0.973, 3.389, 14.153], [-1.33, 5.66, 15.41], [-0.619, 1.117, 15.413], [-3.242, 2.932, 15.418], [1.296, 3.846, 15.419], [-5.79, 4.742, 15.425], [-3.849, 7.475, 15.426], [-6.095, 7.02, 16.243], [-3.547, 5.198, 16.243], [-1.618, 7.925, 16.244], [-4.176, 9.733, 16.245], [0.948, 6.109, 16.246], [-0.975, 3.388, 16.263], [-4.822, 6.108, 17.134], [-0.336, 7.01, 17.136], [2.231, 5.207, 17.137], [0.32, 2.485, 17.141], [-2.272, 4.293, 17.142], [-2.899, 8.828, 17.145], [-1.931, 2.033, 18.044], [-0.015, 4.75, 18.045], [-5.132, 8.378, 18.058], [-4.506, 3.844, 18.059], [-7.058, 5.653, 18.059], [-2.58, 6.569, 18.059], [2.232, 5.203, 18.945], [0.309, 2.482, 18.947], [-0.336, 7.015, 18.945], [-2.26, 4.296, 18.947], [-2.898, 8.829, 18.951], [-4.822, 6.109, 18.947], [0.948, 6.109, 19.839], [-0.975, 3.389, 19.842], [-1.616, 7.921, 19.843], [-3.539, 5.202, 19.841], [-4.18, 9.737, 19.843], [-6.103, 7.016, 19.841], [-1.292, 5.659, 20.734], [-3.216, 2.937, 20.733], [-3.857, 7.472, 20.734], [-5.78, 4.752, 20.734], [1.271, 3.847, 20.733], [-0.653, 1.126, 20.733], [0.948, 6.109, 21.627], [-0.975, 3.39, 21.627], [-1.616, 7.922, 21.629], [-3.539, 5.202, 21.628], [-4.18, 9.736, 21.629], [-6.103, 7.016, 21.628], [-0.333, 7.015, 22.521], [-2.256, 4.296, 22.521], [-2.897, 8.828, 22.52], [-4.821, 6.109, 22.519], [2.231, 5.203, 22.52], [0.308, 2.483, 22.519], [-2.575, 6.563, 23.412], [-4.497, 3.846, 23.412], [-5.139, 8.379, 23.411], [-7.063, 5.659, 23.411], [-0.011, 4.752, 23.412], [-1.933, 2.034, 23.412], [-0.333, 7.016, 24.306], [-2.256, 4.296, 24.309], [-2.897, 8.828, 24.307], [-4.82, 6.108, 24.305], [2.232, 5.204, 24.306], [0.308, 2.484, 24.305], [-1.617, 7.922, 25.2], [-3.54, 5.202, 25.203], [-4.179, 9.735, 25.2], [-6.102, 7.016, 25.197], [0.952, 6.108, 25.2], [-0.972, 3.389, 25.202]]}, "structure_relaxed_in_r2scan": {"lattice_angstrom": [[3.846, 5.44, 0.0], [-7.693, 5.44, 0.0], [2.548, -4.547, 42.154]], "species": ["Nb", "Nb", "Nb", "Nb", "Nb", "Nb", "B", "B", "B", "B", "B", "B", "B", "B", "B", "B", "B", "B", "Nb", "Nb", "Nb", "Nb", "Nb", "Nb", "Si", "Si", "Si", "Si", "Si", "Si", "Si", "Si", "Si", "Si", "Si", "Si", "Si", "Si", "Si", "Si", "Si", "Si", "Si", "Si", "Si", "Si", "Si", "Si", "Si", "Si", "Si", "Si", "Si", "Si", "Si", "Si", "Si", "Si", "Si", "Si", "Si", "Si", "Si", "Si", "Si", "Si", "Si", "Si", "Si", "Si", "Si", "Si", "Si", "Si", "Si", "Si", "Si", "Si", "Si", "Si", "Si", "Si", "Si", "Si", "Si", "Si", "Si", "Si", "Si", "Si", "Si", "Si", "Si", "Si", "Si", "Si", "Si", "Si", "Si", "Si", "Si", "Si", "Si", "Si", "Si", "Si", "Si", "Si", "Si", "Si", "Nb", "Nb", "Nb", "Nb", "Nb", "Nb", "B", "B", "B", "B", "B", "B", "B", "B", "B", "B", "B", "B", "Nb", "Nb", "Nb", "Nb", "Nb", "Nb", "B", "B", "B", "B", "B", "B", "B", "B", "B", "B", "B", "B", "Nb", "Nb", "Nb", "Nb", "Nb", "Nb", "B", "B", "B", "B", "B", "B", "B", "B", "B", "B", "B", "B", "Nb", "Nb", "Nb", "Nb", "Nb", "Nb", "B", "B", "B", "B", "B", "B", "B", "B", "B", "B", "B", "B"], "cartesian_positions_angstrom": [[-0.644, 3.856, -16.087], [-1.268, 8.39, -16.085], [1.286, 6.578, -16.09], [-3.199, 5.67, -16.089], [-5.766, 7.486, -16.081], [-3.838, 10.201, -16.081], [-0.956, 6.124, -15.175], [-5.424, 5.223, -15.175], [-0.334, 1.587, -15.174], [-3.514, 7.942, -15.162], [1.602, 4.306, -15.162], [-2.879, 3.404, -15.168], [-6.725, 6.123, -14.291], [-4.802, 8.843, -14.266], [-2.237, 7.025, -14.281], [0.323, 5.224, -14.279], [-4.15, 4.326, -14.276], [-1.608, 2.484, -14.273], [-1.904, 4.768, -13.481], [-0.013, 7.483, -13.482], [-4.474, 6.582, -13.451], [2.564, 5.666, -13.454], [-2.508, 9.304, -13.45], [0.6, 2.943, -13.455], [-6.726, 6.124, -12.155], [-2.293, 7.12, -12.001], [0.381, 5.126, -12.004], [-1.706, 2.496, -11.938], [-4.051, 4.307, -11.936], [-5.612, 8.01, -11.379], [-4.005, 9.68, -11.384], [-2.009, 6.661, -9.687], [0.094, 5.583, -9.688], [-3.9, 5.231, -9.671], [-1.86, 1.572, -9.673], [-5.728, 6.72, -9.446], [-0.034, 0.081, -9.446], [-1.972, 8.089, -7.763], [0.056, 4.152, -7.764], [-1.877, 2.806, -7.699], [-3.887, 3.995, -7.698], [1.927, 2.734, -7.62], [-3.844, 9.506, -7.62], [-1.94, 6.778, -5.797], [-5.768, 6.791, -5.737], [-1.901, 1.393, -5.793], [-3.865, 5.408, -5.792], [0.002, 0.009, -5.737], [0.021, 5.461, -5.798], [-3.846, 4.08, -3.846], [-3.846, 9.519, -3.846], [0.0, 4.08, -3.846], [-1.923, 8.159, -3.846], [1.923, 2.72, -3.846], [-1.923, 2.72, -3.846], [-1.923, 6.8, -1.923], [-5.77, 6.8, -1.923], [-1.923, 1.36, -1.923], [-3.846, 5.44, -1.923], [0.0, 0.0, -1.923], [0.0, 5.44, -1.923], [-3.846, 4.08, 0.0], [-3.846, 9.519, 0.0], [0.0, 4.08, 0.0], [-1.923, 8.159, 0.0], [1.923, 2.72, 0.0], [-1.923, 2.72, 0.0], [-1.923, 6.8, 1.923], [-5.77, 6.8, 1.923], [-1.923, 1.36, 1.923], [-3.846, 5.44, 1.923], [0.0, 0.0, 1.923], [0.0, 5.44, 1.923], [-3.846, 4.08, 3.846], [-3.846, 9.519, 3.846], [0.0, 4.08, 3.846], [-1.923, 8.159, 3.846], [1.923, 2.72, 3.846], [-1.923, 2.72, 3.846], [-1.921, 6.826, 5.8], [-5.78, 6.789, 5.78], [-1.921, 1.348, 5.75], [-3.841, 5.448, 5.781], [-0.007, -0.03, 5.801], [-0.008, 5.449, 5.752], [-0.007, 4.075, 7.651], [-1.924, 2.718, 7.65], [-3.877, 9.482, 7.751], [-1.901, 8.19, 7.751], [-3.82, 4.114, 7.725], [-5.805, 8.118, 7.726], [-0.003, 5.447, 9.547], [1.915, 6.786, 9.547], [-3.806, 5.523, 9.634], [-5.822, 6.708, 9.635], [-3.91, 10.804, 9.708], [-1.872, 6.866, 9.707], [-1.969, 2.796, 11.379], [0.031, 3.996, 11.38], [-3.795, 4.287, 11.61], [-5.838, 7.943, 11.611], [-3.946, 9.371, 11.631], [-1.84, 8.297, 11.629], [-2.084, 1.508, 13.317], [0.156, 5.274, 13.324], [-5.99, 7.019, 13.88], [-3.646, 5.208, 13.878], [-1.558, 7.836, 13.944], [-4.23, 9.827, 13.947], [-0.97, 3.392, 14.099], [-1.341, 5.652, 15.393], [-0.604, 1.132, 15.399], [-3.223, 2.934, 15.394], [1.279, 3.849, 15.398], [-5.792, 4.748, 15.426], [-3.838, 7.472, 15.427], [-6.088, 7.031, 16.218], [-3.547, 5.19, 16.221], [-1.613, 7.931, 16.225], [-4.173, 9.731, 16.224], [0.952, 6.112, 16.211], [-0.972, 3.392, 16.234], [-4.817, 6.111, 17.113], [-0.336, 7.013, 17.107], [2.241, 5.209, 17.107], [0.331, 2.488, 17.118], [-2.273, 4.292, 17.119], [-2.894, 8.831, 17.12], [-1.93, 2.029, 18.026], [-0.012, 4.754, 18.026], [-5.137, 8.376, 18.035], [-4.498, 3.845, 18.034], [-7.053, 5.659, 18.032], [-2.582, 6.565, 18.03], [2.232, 5.204, 18.916], [0.312, 2.484, 18.916], [-0.33, 7.017, 18.916], [-2.254, 4.297, 18.916], [-2.895, 8.83, 18.924], [-4.817, 6.112, 18.92], [0.952, 6.112, 19.812], [-0.971, 3.389, 19.817], [-1.614, 7.922, 19.819], [-3.539, 5.207, 19.817], [-4.176, 9.738, 19.821], [-6.099, 7.015, 19.818], [-1.292, 5.649, 20.711], [-3.205, 2.941, 20.709], [-3.854, 7.472, 20.705], [-5.779, 4.743, 20.704], [1.262, 3.851, 20.708], [-0.659, 1.13, 20.709], [0.952, 6.111, 21.589], [-0.971, 3.39, 21.59], [-1.613, 7.922, 21.59], [-3.537, 5.204, 21.59], [-4.178, 9.738, 21.593], [-6.101, 7.017, 21.59], [-0.332, 7.018, 22.509], [-2.255, 4.297, 22.511], [-2.895, 8.83, 22.51], [-4.818, 6.109, 22.507], [2.234, 5.204, 22.509], [0.31, 2.485, 22.51], [-2.566, 6.557, 23.392], [-4.49, 3.838, 23.39], [-5.142, 8.376, 23.394], [-7.064, 5.664, 23.396], [-0.011, 4.759, 23.388], [-1.944, 2.027, 23.39], [-0.332, 7.018, 24.282], [-2.255, 4.296, 24.288], [-2.897, 8.833, 24.281], [-4.82, 6.109, 24.278], [2.236, 5.201, 24.282], [0.311, 2.485, 24.28], [-1.615, 7.923, 25.182], [-3.535, 5.204, 25.183], [-4.179, 9.736, 25.179], [-6.101, 7.017, 25.175], [0.951, 6.11, 25.183], [-0.973, 3.39, 25.184]]}}], "notes_on_the_results": {"notes": ["the search could add or remove atoms at the chemical potentials given, as if from a reservoir, and the interface energy includes what that gained; had the two crystals been their only source, with pure elements left over, the same cells would give 2.04 J/m², or less if those elements reacted in turn"]}, "run_times": ["structure search with the learned potential PET-MAD, 5 runs (182 to 234 atoms): 906 to 1,246 s each on 16 vCPUs (AMD EPYC).", "r²SCAN relaxation in our DFT code, 2 runs (182 to 234 atoms): 533 to 631 s each on 16 vCPUs (AMD EPYC, Intel Xeon).", "r²SCAN single point in our DFT code (234 atoms): 1,312 s on 16 vCPUs (AMD EPYC).", "r²SCAN single point in our DFT code (182 atoms): 351 s on 16 vCPUs (Intel Xeon)."]}